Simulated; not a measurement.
{"formula": "Sc4BiSe2", "space_group": "Cmcm", "property": "Bader charges", "method": {"name": "r²SCAN, with Bader's analysis of the density", "program": "our DFT code", "known_error": "In our tests on over 100 crystals, our DFT code's and VASP's mean charges of an element differed by 0.01 e in the median, and by about 0.3 e at most, in perchlorates, where our DFT code's match a calculation with all the electrons."}, "notes": ["Sites are numbered by element in the order of the structure's list, and are given only where an element's atoms differ by 0.05 e or more.", "A Bader charge is not an oxidation state: in a salt it's usually smaller, and in an alloy it also counts how the atoms share the space.", "Our own script averages the atoms' charges, and gives any maximum of the density on a bond between two like atoms of a non-metal or metalloid to those atoms.", "Electrons between the atoms, as in an electride, count as an atom's unless the density has a maximum there.", "The values leave out spin–orbit coupling."], "values": {"mean_charges_e": {"Sc": 1.32, "Bi": -1.84, "Se": -1.73}, "charges_of_unlike_sites_e": {"Sc1": 1.51, "Sc2": 1.35, "Sc3": 1.22}, "mean_basin_volumes_Å3": {"Sc": 14.2, "Bi": 42.4, "Se": 29.9}}, "structure": {"cell": {"a": 3.942, "b": 12.678, "c": 12.73}, "sites": [["Sc", "4a", 0, 0, 0], ["Sc", "4c", 0, 0.4301, 0.25], ["Sc", "8f", 0, 0.2627, 0.6226], ["Bi", "4c", 0, 0.1044, 0.25], ["Se", "8f", 0, 0.3659, 0.0564]], "relaxed_in": "r²SCAN", "starting_structure": "a calculated one from the Alexandria database"}, "ground_state": {"method": "r²SCAN", "program": "our DFT code", "energy_above_hull_meV_per_atom": 51, "magnetic_order": "none"}, "run_times": {"this_property": ["Our DFT code, r²SCAN single point with Bader charges (14 atoms, 324 k-points): 20 s on 16 vCPUs (AMD EPYC)."]}}